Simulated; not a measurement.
{"formula": "Ba3In9Sn2", "space_group": "Immm", "property": "orbital make-up of the electronic states", "method": {"name": "r²SCAN, with Löwdin's projections of the states", "program": "our DFT code", "known_error": "In our tests on 61 crystals, our DFT code and VASP agreed within 0.05 eV on a centre and 1 point on a share nine times in ten, but another choice of orbitals often changes a share by 10 to 60% of itself, and typically moves a centre by 0.1 eV, or by 0.3 for an early metal's d and 0.7 for a metal's p."}, "notes": ["Our DFT code projects the states on free atoms' orbitals, made orthogonal by Löwdin's method, and our own script averages over energy, so counts and shares are approximate.", "A shell's centre is the mean energy of the middle 80% of its filled states, over all its element's atoms, and its marks are the means around their 10% and 90% points. Its count includes its share of the bonds, so a formally empty shell has one too.", "Energies are from the Fermi level, and states are counted down to −17 eV. A shell may have gaps between its marks, so its centre is a mean and needn't be a level. Weight in a distant band can pull a mark far out, and the centre too.", "Densities of states are of both spins, and are converged to about 5%, except beside narrow peaks and in dips. Those at the Fermi level are averaged over about 0.1 eV, so beside a steep edge they take in its tail.", "The rest of the states lies in shells that aren't named, such as most elements' outer s, or in no orbital, as between the atoms. Most metals' empty p shells aren't projected on, so their neighbours' counts and shares take in part of that weight.", "The empty d shell of Ba is projected on for the shares, and not for the counts.", "The d shell of Ba is wide enough to take in part of the neighbours' states, so its weight at the Fermi level can be too high.", "These states are calculated without spin–orbit coupling, which would split Ba 5p, In 5p and Sn 5p.", "The remaining notes are on the crystal's structure and ground state.", "r²SCAN puts grey tin, the reference for Sn, about 0.1 eV per atom too far below white tin, the metal (against the real difference in Mehl et al., arXiv:2010.07168). So a metal's formation energy can be about 0.1 eV too high for each Sn atom, as our fit to measured intermetallics also finds, with a wide scatter. That changes its energy above the hull only where elemental Sn is a competing phase."], "structure": {"cell": {"a": 5.033, "b": 11.379, "c": 14.858}, "sites": [["Ba", "2a", 0, 0, 0], ["Ba", "4i", 0, 0, 0.3182], ["In", "2d", 0.5, 0, 0.5], ["In", "8l", 0, 0.2711, 0.147], ["In", "8l", 0, 0.3724, 0.3354], ["Sn", "4h", 0, 0.2173, 0.5]], "relaxed_in": "r²SCAN", "starting_structure": "a calculated one from the Alexandria database"}, "values": {"filled_shells": {"Ba 5p": {"electrons_per_atom": 5.9, "centre_eV": -14.06, "lower_mark_eV": -14.2, "upper_mark_eV": -13.7}, "In 5s": {"electrons_per_atom": 1.3, "centre_eV": -5.34, "lower_mark_eV": -8.3, "upper_mark_eV": -1.7}, "In 5p": {"electrons_per_atom": 2.2, "centre_eV": -2.8, "lower_mark_eV": -7.9, "upper_mark_eV": -0.6}, "Sn 5s": {"electrons_per_atom": 1.5, "centre_eV": -6.86, "lower_mark_eV": -9.0, "upper_mark_eV": -2.1}, "Sn 5p": {"electrons_per_atom": 2.7, "centre_eV": -2.7, "lower_mark_eV": -6.6, "upper_mark_eV": -0.6}}, "states_at_the_fermi_level_per_eV_per_atom": 0.42, "mean_states_per_eV_per_atom_in_ranges_from_the_fermi_level": {"−1.5 to 0 eV": 0.49, "−0.3 to 0 eV": 0.4, "0 to 0.3 eV": 0.37, "0 to 1.5 eV": 0.46}, "shares_at_the_fermi_level_percent": {"In 5p": 47, "Ba 5d": 22, "Sn 5p": 13, "In 5s": 12, "Sn 5s": 2, "the rest": 4}, "states_at_the_fermi_level_per_eV_per_atom_of_its_element": {"Ba 5d": 0.42, "In 5s": 0.079, "In 5p": 0.31, "Sn 5s": 0.073, "Sn 5p": 0.37}}, "ground_state": {"method": "r²SCAN", "program": "our DFT code", "energy_above_hull_meV_per_atom": 55, "magnetic_order": "none"}, "notes_on_the_results": {"notes": ["Within 1.5 eV of the Fermi level the density of states, per eV and atom and averaged over about 0.1 eV, is highest (0.68) at −1.40 eV. It stays above half of that from −2.43 to +0.38 eV, which reaches beyond those 1.5 eV. Within 1.5 eV of the Fermi level it is lowest (0.33) at +0.45 eV."]}, "run_times": {"this_property": ["Our DFT code, r²SCAN single point with density of states, 2 runs (14 atoms, 8×8×8 k-mesh, 14×14×14 k-mesh for the density of states): 2.2 to 2.5 min each on 16 vCPUs (AMD EPYC).", "Of these, the runs added for the analysis of the shells (methods run: r²SCAN) used 39 vCPU-minutes.", "Of these, the runs added for the analysis of the Fermi level (methods run: r²SCAN) used 36 vCPU-minutes.", "A calculation may also rest on runs that weren't added for it."]}}